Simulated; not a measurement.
{"formula": "Rb2TlZnCl5", "space_group": "I4/mcm", "property": "relaxed structure and formation energy", "method": {"name": "r²SCAN+rVV10", "program": "our DFT code"}, "notes": ["A learned potential took the relaxation's first steps, and DFT finished it. No distortion of lower symmetry was looked for, except any that an order of spins or orbitals brings, so the crystal may be unstable against one.", "The values with spin–orbit coupling rest on a further run, with no atom moved. All the others leave it out. In our tests on six compounds, our DFT code and VASP differed by 0.01 eV per atom on average in the coupling's effect on the formation energy.", "The hull is built from a list of measured and predicted phases of these elements, in the same method. Most of those were relaxed by a learned potential and then loosely by DFT, which in a few left the potential's cell as it was.", "Without spin–orbit coupling, which lowers free atoms of Tl, Pb, Bi and Po, the cohesive energy is too high.", "A label such as Cl1 counts that element's sites, in the structure's order.", "The formation energy is relative to bcc Rb, hcp Tl, hcp Zn and Cl₂ molecules.", "Our list of phases has no other structure of this formula, so none was compared.", "Without spin–orbit coupling, the gap in r²SCAN+rVV10 of a halide of Tl or Pb is typically about 10% too narrow.", "With spin–orbit coupling a gap in r²SCAN+rVV10 is usually too narrow, so it needn't be nearer the real one than the gap without."], "values": {"formation_energy_eV_per_atom": -1.802, "energy_above_hull_meV_per_atom": 20, "cohesive_energy_eV_per_atom": 3.16, "band_gap_eV": 4.49, "gap_is_direct": true, "least_direct_gap_eV": 4.49, "density_g_per_cm3": 3.97, "volume_Å3_per_atom": 28.68, "magnetic_order": "none", "formation_energy_with_spin_orbit_eV_per_atom": -1.78, "band_gap_with_spin_orbit_eV": 4.02, "least_direct_gap_with_spin_orbit_eV": 4.02, "dimensions_of_bonding": 3, "is_polar": false, "nearest_neighbours_Å": {"Zn–Cl": 2.25, "Rb–Cl": 3.18, "Tl–Cl": 3.46}, "neighbours": {"Rb": "8 Cl (2 at 3.18, 2 at 3.25 and 4 at 3.39 Å)", "Tl": "10 Cl (2 at 3.46 and 8 at 3.56 Å)", "Zn": "4 Cl at 2.25 Å [ZnCl₄ tetrahedron]", "Cl1": "4 Rb at 3.25 Å and 2 Tl at 3.46 Å", "Cl2": "1 Zn at 2.25 Å, 3 Rb (1 at 3.18 and 2 at 3.39 Å) and 2 Tl at 3.56 Å"}, "shortest_distances_of_other_pairs_Å": {"Rb–Rb": 3.86, "Rb–Zn": 3.96}, "lowest_mixture_of_other_formulas": [{"formula": "Rb3ZnCl5", "space_group": "I4/mcm", "share_of_atoms": 0.5, "formation_energy_eV_per_atom": -2.065, "structure_is_by_analogy": true}, {"formula": "RbTl2ZnCl5", "space_group": "I4/mcm", "share_of_atoms": 0.5, "formation_energy_eV_per_atom": -1.577, "structure_is_from": "Alexandria"}], "energy_above_that_mixture_meV_per_atom": 20}, "structure": {"cell": {"a": 8.634, "c": 13.851}, "sites": [["Rb", "8h", 0.158, 0.658, 0], ["Tl", "4a", 0, 0, 0.25], ["Zn", "4b", 0, 0.5, 0.25], ["Cl", "4c", 0, 0, 0], ["Cl", "16l", 0.1482, 0.6482, 0.3465]], "relaxed_in": "r²SCAN+rVV10", "before_relaxation": {"source": "a calculated one from the Alexandria database", "space_group": "I4/mcm", "cell": {"a": 9.072, "c": 13.882}, "sites": [["Rb", "8h", 0.1644, 0.6644, 0], ["Tl", "4a", 0, 0, 0.25], ["Zn", "4b", 0, 0.5, 0.25], ["Cl", "4c", 0, 0, 0], ["Cl", "16l", 0.1428, 0.6428, 0.3472]]}}, "notes_on_the_results": {"notes": ["Through its 10 Cl, Tl shares edges with 4 Tl and 4 Zn, and corners with 2 Tl. Through its 4 Cl, Zn shares edges with 4 Tl. That count leaves out Rb.", "No moments survive from a start with parallel spins.", "The band gap is direct, at the zone-boundary point k = (0, 0, 1). Here k is in the reciprocal axes of the conventional cell."], "on_the_method": {"known_error": "On compounds with a large volume per atom in our tests, it missed measured formation enthalpies by 0.06 eV per atom and volumes by 1.7% on average. Its competing phases and elements may have used any of our builds. Put on one zero, their energies agreed within 0.13 meV per atom in nine of ten, but about one magnetic run in fifty ended in another state."}}, "run_times": {"relaxation_and_ground_state": ["The learned potential PET-MAD, first guess at the structure, which DFT may not use (18 atoms): 14 s on 4 vCPUs (AMD EPYC).", "Our DFT code, r²SCAN+rVV10 single point, 2 runs (18 atoms, 16 k-points): 14 s and 28 s (spin-polarised) on 4 vCPUs (Intel Xeon).", "Our DFT code, r²SCAN+rVV10 relaxation (18 atoms, 16 k-points, 6 steps): 25 s on 4 vCPUs (Intel Xeon).", "Our DFT code, r²SCAN+rVV10 relaxation (18 atoms, 75 k-points, 2 steps): 9 s on 16 vCPUs (Intel Xeon).", "Our DFT code, r²SCAN+rVV10 single point with band energies (18 atoms, 16 k-points, bands at 37 k-points): 17 s on 16 vCPUs (Intel Xeon).", "Our DFT code, r²SCAN+rVV10 single point with band energies (18 atoms, 16 k-points, bands at 12 k-points): 24 s on 4 vCPUs (Intel Xeon).", "Our DFT code, r²SCAN+rVV10+SOC single point with band energies, 2 runs (18 atoms, 16 k-points): 16 s (bands at 9 k-points) and 29 s (with a search for the band edges over many further k-points) on 16 vCPUs (Intel Xeon).", "Together these used 26 vCPU-minutes."]}}